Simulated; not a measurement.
{"formula": "RbSnClF2", "space_group": "Cm", "property": "spin–orbit splittings at the band edges", "method": {"name": "r²SCAN with spin–orbit coupling", "program": "dft", "known_error": "In our tests on 11 semiconductors with no atom heavier than tellurium, r²SCAN's split-off energies were typically 5% under the measured ones (in Carrier and Wei, arXiv:cond-mat/0403409), while its gaps are usually too narrow, and its spin splittings have had only one test against measurement (Sakano et al., arXiv:1205.3005)."}, "notes": ["The bands, and so the gap, were made self-consistent with spin–orbit coupling, with no atom moved.", "Coordinates of k are in the reciprocal axes of the conventional cell.", "The remaining notes are on the crystal's structure and ground state.", "The gap of a halide in r²SCAN+rVV10 is typically 25 to 35% too narrow, by our tests."], "caution": "The crystal's structure or ground state is in some doubt; see the notes after the results.", "values": {"r²SCAN_gap_without_the_coupling_eV": 3.94, "r²SCAN_gap_with_the_coupling_eV": 3.92, "valence_top_at": "near k = (0.96, 0, −0.44)", "conduction_bottom_at": "near k = (0.03, 0, −0.49)", "valence_spin_splitting_meV": 18, "valence_spin_splitting_coefficient_α_eV_Å": 0.14, "conduction_spin_splitting_meV": 16, "conduction_spin_splitting_coefficient_α_eV_Å": 0.28}, "structure": {"cell": {"a": 6.671, "b": 6.633, "c": 5.882, "beta": 108.81}, "sites": [["Rb", "2a", 0, 0, 0], ["Sn", "2a", 0.4144, 0, 0.6223], ["Cl", "2a", 0.5151, 0, 0.0935], ["F", "4b", 0.1506, 0.2814, 0.7023]], "relaxed_in": "r²SCAN+rVV10", "starting_structure": "a calculated one, made by putting other elements into a structure from the Materials Project or the Crystallography Open Database and relaxing it with the learned potential PET-OMat"}, "ground_state": {"method": "r²SCAN+rVV10", "program": "dft", "energy_above_hull_meV_per_atom": 53, "magnetic_order": "none"}, "notes_on_the_results": {"notes": ["Without the coupling, neither edge is a threefold level that lies clear of the other bands, so no split-off energy is given.", "Spins at the valence edge: the band's two branches lie 18 meV apart. The edge lies 0.069 Å⁻¹ from the zone-boundary point k = (1, 0, −0.5), where time reversal makes them meet, and 6.6 meV higher than the band there. Near that point they part by 2αk, with a linear coefficient α of 0.14 eV Å roughly across [1 0 1] and next to nothing along it. The spins circle round the point at right angles to k, in Rashba's pattern. Their component along any one axis makes up at most 52% of their squared length, with each direction of k weighted by its splitting squared. Rashba's pattern makes up 100% of the spins' squared length, with the same weights.", "Spins at the conduction edge: the band's two branches lie 16 meV apart. The edge lies 0.037 Å⁻¹ from the zone-boundary point k = (0, 0, 0.5), where time reversal makes them meet, and 4.1 meV lower than the band there. Near that point they part by 2αk, with a linear coefficient α of 0.28 eV Å along [1 0 2], 0.14 along [0 1 0], and next to nothing at right angles to both. The spins mix Rashba's pattern with Dresselhaus's. Their component along any one axis makes up at most 81% of their squared length, with each direction of k weighted by its splitting squared. Rashba's pattern makes up 70% of the spins' squared length, with the same weights.", "The remaining notes are on the crystal's structure and ground state.", "The crystal's relaxation moved far from the starting structure."]}, "run_times": {"this_property": ["r²SCAN single point, 2 runs (5 atoms): 8 s (75 k-points) and 28 s (320 k-points) on 4 vCPUs (Intel Xeon).", "r²SCAN single point with band energies, 3 runs (5 atoms, 75 k-points): from 10 s (bands at 27 k-points) to 31 s (bands at 170 k-points) on 4 vCPUs (Intel Xeon), summing to 51 s.", "r²SCAN+SOC single point with band energies (5 atoms, 75 k-points, with a search for the band edges over many further k-points): 15 s on 16 vCPUs (Intel Xeon).", "Together these used 9.8 vCPU-minutes."]}}